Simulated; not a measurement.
{"formula": "SrMgSn", "space_group": "Pnma", "property": "orbital make-up of the electronic states", "method": {"name": "r²SCAN, with Löwdin's projections of the states", "program": "our DFT code", "known_error": "In our tests on 61 crystals, our DFT code and VASP agreed within 0.05 eV on a centre and 1 point on a share nine times in ten, but another choice of orbitals often changes a share by 10 to 60% of itself, and typically moves a centre by 0.1 eV, or by 0.3 for an early metal's d and 0.7 for a metal's p."}, "notes": ["Our DFT code projects the states on free atoms' orbitals, made orthogonal by Löwdin's method, and our own script averages over energy, so counts and shares are approximate.", "A shell's centre is the mean energy of the middle 80% of its filled states, over all its element's atoms, and its marks are the means around their 10% and 90% points. Its count includes its share of the bonds, so a formally empty shell has one too.", "Energies are from the Fermi level, and states are counted down to −17 eV. A shell may have gaps between its marks, so its centre is a mean and needn't be a level. Weight in a distant band can pull a mark far out, and the centre too.", "Densities of states are of both spins, and are converged to about 5%, except beside narrow peaks and in dips. Those at the Fermi level are averaged over about 0.1 eV, so beside a steep edge they take in its tail.", "The rest of the states lies in shells that aren't named, such as most elements' outer s, or in no orbital, as between the atoms. Most metals' empty p shells aren't projected on, so their neighbours' counts and shares take in part of that weight.", "The empty d shell of Sr is projected on for the shares, and not for the counts.", "The d shell of Sr is wide enough to take in part of the neighbours' states, so its weight at the Fermi level can be too high.", "These states are calculated without spin–orbit coupling, which would split Sn 5p."], "caution": "The crystal's structure or ground state is in some doubt; see the notes after the results.", "structure": {"cell": {"a": 8.207, "b": 4.887, "c": 8.863}, "sites": [["Sr", "4c", 0.011, 0.25, 0.1892], ["Mg", "4c", 0.1469, 0.25, 0.5674], ["Sn", "4c", 0.2788, 0.25, 0.8929]], "relaxed_in": "r²SCAN", "starting_structure": "a measured one from the Crystallography Open Database"}, "values": {"filled_shells": {"Sn 5s": {"electrons_per_atom": 1.7, "centre_eV": -7.51, "lower_mark_eV": -8.1, "upper_mark_eV": -5.1}, "Sn 5p": {"electrons_per_atom": 4.5, "centre_eV": -2.03, "lower_mark_eV": -3.8, "upper_mark_eV": -0.9}}, "states_at_the_fermi_level_per_eV_per_atom": 0.018, "mean_states_per_eV_per_atom_in_ranges_from_the_fermi_level": {"−1.5 to 0 eV": 0.41, "−0.3 to 0 eV": 0.03, "0 to 0.3 eV": 0.091, "0 to 1.5 eV": 0.46}, "shares_at_the_fermi_level_percent": {"Sr 4d": 43, "Sn 5p": 33, "Sn 5s": 1, "the rest": 22}, "states_at_the_fermi_level_per_eV_per_atom_of_its_element": {"Sr 4d": 0.024, "Sn 5s": 0.001, "Sn 5p": 0.018}}, "ground_state": {"method": "r²SCAN", "program": "our DFT code", "energy_above_hull_meV_per_atom": 0, "magnetic_order": "none"}, "notes_on_the_results": {"notes": ["Within 1.5 eV of the Fermi level the density of states, per eV and atom and averaged over about 0.1 eV, is highest (0.91) at the lower end of that range. Within 1.5 eV of the Fermi level it is lowest (0.010) at −0.05 eV.", "The remaining notes are on the crystal's structure and ground state.", "The ground state's bands, in r²SCAN, touch or overlap only slightly, and that functional can close a real gap."]}, "run_times": {"this_property": ["Our DFT code, r²SCAN single point with density of states, 2 runs (12 atoms, 96 k-points, 896-point k-mesh for the density of states): 34 to 45 s each on 16 vCPUs (AMD EPYC).", "Of these, the runs added for the analysis of the shells used 12 vCPU-minutes.", "Of these, the runs added for the analysis of the Fermi level used 9.1 vCPU-minutes."]}}